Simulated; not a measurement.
{"formula": "Sc12Fe6Sn", "space_group": "Im-3", "property": "orbital make-up of the electronic states", "method": {"name": "r²SCAN, with Löwdin's projections of the states", "program": "our DFT code", "known_error": "In our tests on 61 crystals, our DFT code and VASP agreed within 0.05 eV on a centre and 1 point on a share nine times in ten, but another choice of orbitals often changes a share by 10 to 60% of itself, and typically moves a centre by 0.1 eV, or by 0.3 for an early metal's d and 0.7 for a metal's p."}, "notes": ["Our DFT code projects the states on free atoms' orbitals, made orthogonal by Löwdin's method, and our own script averages over energy, so counts and shares are approximate.", "A shell's centre is the mean energy of the middle 80% of its filled states, over all its element's atoms, and its marks are the means around their 10% and 90% points. Its count includes its share of the bonds, so a formally empty shell has one too.", "Energies are from the Fermi level, and states are counted down to −12 eV, or −17 for Sc 3d, Sn 5s and Sn 5p. A shell may have gaps between its marks, so its centre is a mean and needn't be a level. Weight in a distant band can pull a mark far out, and the centre too.", "Densities of states are of both spins, and are converged to about 5%, except beside narrow peaks and in dips. Those at the Fermi level are averaged over about 0.1 eV, so beside a steep edge they take in its tail.", "The rest of the states lies in shells that aren't named, such as most elements' outer s, or in no orbital, as between the atoms. Most metals' empty p shells aren't projected on, so their neighbours' counts and shares take in part of that weight.", "The d shell of Sc is wide enough to take in part of the neighbours' states, so its weight in the filled states and at the Fermi level can be too high.", "These states are calculated without spin–orbit coupling, which would split Sn 5p.", "The remaining notes are on the crystal's structure and ground state.", "r²SCAN puts the magnetic metals Cr, Fe and Co too low in energy beside many of their compounds, so one that has been made can seem unstable, most of all where that element is among its competing phases.", "r²SCAN can give a metal moments that are too large, or that the real one lacks, and can choose the wrong order."], "structure": {"cell": {"a": 9.097}, "sites": [["Sc", "24g", 0, 0.1957, 0.2933], ["Fe", "12e", 0.1173, 0, 0.5], ["Sn", "2a", 0, 0, 0]], "relaxed_in": "r²SCAN", "starting_structure": "a calculated one from the Alexandria database"}, "values": {"filled_shells": {"Sc 3d": {"electrons_per_atom": 1.9, "centre_eV": -1.44, "lower_mark_eV": -3.2, "upper_mark_eV": -0.3}, "Fe 3d": {"electrons_per_atom": 6.9, "centre_eV": -2.27, "lower_mark_eV": -3.7, "upper_mark_eV": -0.9}, "Sn 5s": {"electrons_per_atom": 1.4, "centre_eV": -7.86, "lower_mark_eV": -8.1, "upper_mark_eV": -5.1}, "Sn 5p": {"electrons_per_atom": 3.6, "centre_eV": -2.49, "lower_mark_eV": -3.9, "upper_mark_eV": -1.0}}, "states_at_the_fermi_level_per_eV_per_atom": 0.85, "mean_states_per_eV_per_atom_in_ranges_from_the_fermi_level": {"−1.5 to 0 eV": 0.98, "−0.3 to 0 eV": 0.74, "0 to 0.3 eV": 0.94, "0 to 1.5 eV": 1.19}, "shares_at_the_fermi_level_percent": {"Sc 3d": 57, "Fe 3d": 24, "Sn 5p": 1, "the rest": 18}, "states_at_the_fermi_level_per_eV_per_atom_of_its_element": {"Sc 3d": 0.77, "Fe 3d": 0.65, "Sn 5s": 0.008, "Sn 5p": 0.18}}, "ground_state": {"method": "r²SCAN", "program": "our DFT code", "energy_above_hull_meV_per_atom": 95, "magnetic_order": "ferromagnetic"}, "notes_on_the_results": {"notes": ["Within 1.5 eV of the Fermi level the density of states, per eV and atom and averaged over about 0.1 eV, is highest (1.95) at +1.15 eV. Within 1.5 eV of the Fermi level it is lowest (0.54) at −0.35 eV."]}, "run_times": {"this_property": ["Our DFT code, r²SCAN single point with density of states (19 atoms, 6×6×6 k-mesh, 10×10×10 k-mesh for the density of states, spin-polarised): 2.5 min on 16 vCPUs (Intel Xeon)."]}}